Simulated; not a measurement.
{"layers_of": "Cp", "formula": "C5H5", "series": "Only the coverage changes.", "abbreviations": {"Cp": "cyclopentadienyl, C5H5"}, "face": "Al₃Sc(111)", "about": "Part of a network of reactions for the thermal atomic layer deposition of Al3Sc on itself. The slab was cut from the crystal at rev-vdW-DF2's lattice (a = 4.094 Å), and is 7.3 Å thick, with its lowest 50% of atoms held and Al and Sc outermost. In rev-vdW-DF2 it had the lowest surface energy of 9 endings of 5 low-index faces that aren't polar, each in its smallest cell, at chemical potentials midway between those of the film's equilibria with its two neighbouring solids. In rev-vdW-DF2's tests of this slab with Cl, CO and an adatom, a finer k-mesh than the energies' moved an energy of adsorption by up to 0.03 eV (2.3%), a wider cell (where the site was the same) by 0.04 eV (2.8%), and more held layers by 0.11 eV (7.6%), where the percentages are of those energies' mean size.", "method": "Plane-wave PAW DFT in our DFT code. rev-vdW-DF2 made the structures and vibrations, from starts that learned potentials proposed, and r²SCAN+rVV10, optB88-vdW and RPBE are single points on those structures. optB88-vdW is close kin to rev-vdW-DF2, so their agreement shows little. RPBE has no dispersion, so it binds large fragments too weakly, to the slab and to each other. A star marks what is adsorbed. Energies are electronic, with no zero-point energy unless they say so. PET-MAD ran with D3 dispersion. The slab is Al84Sc28, with its lowest 56 atoms held, in a cell of 2.03 nm² by 25 Å, with a dipole correction. Its k-mesh is 2×2 shifted for structures and 2×2 shifted for energies, which are extrapolated from a Gaussian smearing of 0.2 eV. Each energy had a search for lower electronic states. rev-vdW-DF2's also tested for a magnet, and the other methods have spin only where it found one. Each layer is the lowest that was found with every copy whole and touching the slab, and with no atom of the slab over about 1.8 Å from its site. It has to repeat with the cell, so an order that doesn't fit is missed. Copies may not come within bonding distance, of about 1.25 single bonds, except by metal, Si or B atoms, or as bare P. Nothing here tests a layer against breaking up, or against a compound of the film. The cell holds only a few copies, and some counts can't pack evenly in it. So where the binding jumps, and by how much, depends on the cell as well as on the ligand. ", "known_errors": ["Against 9 binding energies of H, O and small molecules on Ru, Rh and Ir, derived from measurements, the mean absolute error was 0.33 eV (29% of the mean size) in rev-vdW-DF2, 0.49 (43%) in r²SCAN+rVV10, 0.33 (29%) in optB88-vdW and 0.29 (25%) in RPBE. In rev-vdW-DF2, all of them were too strong. RPBE's error is mostly that of NH₃ and two alkanes, which it binds too weakly or not at all. In rev-vdW-DF2, 7 differences between them of over 0.2 eV (0.61 on average) were 25% off, and 100% had the right sign. So rev-vdW-DF2 missed our pass mark (0.2 eV and 25%, with differences under 50% off and 85% right in sign). Trends between faces are barely tested. No measured case had a halogen, a precursor or a large ligand, or was on Mo or a compound.", "Against the 7 densest layers seen in vacuum on Ru and Rh, the mean absolute error was 0.10 of a layer (17% of the mean size) in rev-vdW-DF2, 0.14 (23%) in r²SCAN+rVV10, 0.10 (17%) in optB88-vdW and 0.08 (14%) in RPBE. Ours end where one more molecule binds by under 30 kT, partly at assumed temperatures, and Cl's and Br's were 56% and 31% too dense in rev-vdW-DF2, though slow sticking may limit the measured ones. Against 2 measured falls of binding with coverage on Ru, the mean absolute error was 0.18 eV (41% of the mean size) in rev-vdW-DF2, 0.15 (34%) in r²SCAN+rVV10, 0.18 (40%) in optB88-vdW and 0.07 (16%) in RPBE. So rev-vdW-DF2 met our pass mark (20% in the layers, and 0.2 eV and 50% in the falls). No measured case was of a large ligand, or on Mo or a compound.", "For 42 random fragments and faces, a search twice as long from another seed differed by 0.010 eV a copy on average over 216 counts (4% of their mean change with coverage), and 0.24 at worst, where no atom of the slab had moved by over 0.8 Å. Where one had, it was 0.037 eV a copy on average over 69 counts (11% of their mean change with coverage), and 0.23 at worst.", "In 54 random cases with no spin in the narrower cells, VASP's r²SCAN+rVV10 gave the changes in a copy's mean energy with coverage within 0.011 eV of this program's on average (2.4% of their mean size), and 0.05 eV at worst."], "search": "At each count the learned potential PET-MAD began 64 to 96 relaxations, of ordered and random arrangements and of changes to the lowest. Another learned potential also ranked the lowest, with short anneals. DFT relaxed up to 4 of each count, and a lower one may exist.", "reaction": "5 CH4(g) → (Cp)* + 7.5 H2(g)", "how_to_read": "A further copy's energy is the mean for those added since the row before. Structures have z from the clean slab's highest atom, and leave out H. Distances between copies leave out H.", "clean_face_in_rev-vdW-DF2": {"sides_Å": [[15.32, 0.0], [-7.66, 13.27]], "repeats_of_its_smallest_cell": 7, "work_function_eV": 4.43, "highest_atoms_Å": "Sc -3.28 9.48 -0.19; Sc 2.19 11.38 -0.19; Sc 1.10 5.69 -0.19; Sc 6.57 7.58 -0.19; Sc -7.66 13.27 -0.19; Sc 5.47 1.90 -0.19; Sc 10.95 3.79 -0.19; Al 11.47 6.64 0.00; Al 1.62 8.54 0.00; Al 0.53 2.85 0.00; Al 6.00 4.75 0.00; Al 7.10 10.43 0.00; Al -2.75 12.33 0.00; Al 10.38 0.95 0.00; Al -1.08 7.60 0.00; Al 4.39 9.50 0.00; Al 3.30 3.81 0.00; Al 8.77 5.71 0.00; Al -5.46 11.39 0.00; Al 7.68 0.02 0.00; Al 13.15 1.92 0.00; Al -0.54 10.41 0.00; Al 4.93 12.30 0.00; Al 3.84 6.62 0.00; Al 9.31 8.51 0.00; Al 2.74 0.93 0.00; Al 8.22 2.83 0.00; Al -1.63 4.72 0.00"}, "layers": [{"copies": 1, "per_nm²": 0.5, "each_further_copy_eV": {"rev-vdW-DF2": 4.35, "r²SCAN+rVV10": 5.09, "optB88-vdW": 4.32, "RPBE": 5.85, "range": "1.53 eV, 31% of their mean size (0.77 eV without RPBE)", "signs": "agree"}, "in_rev-vdW-DF2": {"copies_by_their_bonds": {"C to 1 Sc (×5)": 1}, "bonds_to_the_slab_Å": {"C–Sc": "2.52 to 2.54"}, "mean_bader_charge_e": -0.59, "work_function_eV": 4.24, "largest_move_of_a_slab_atom_Å": 0.41, "structure_Å": "C 5.83 3.08 2.45; C 6.68 1.94 2.45; C 5.86 0.78 2.45; C 4.50 1.20 2.46; C 4.48 2.62 2.45"}}, {"copies": 2, "per_nm²": 1.0, "each_further_copy_eV": {"rev-vdW-DF2": 4.43, "r²SCAN+rVV10": 5.19, "optB88-vdW": 4.38, "RPBE": 5.95, "range": "1.57 eV, 31% of their mean size (0.81 eV without RPBE)", "signs": "agree"}, "mean_of_all_copies_eV": {"rev-vdW-DF2": 4.39, "r²SCAN+rVV10": 5.14, "optB88-vdW": 4.35, "RPBE": 5.9}, "in_rev-vdW-DF2": {"copies_by_their_bonds": {"C to 1 Sc (×5)": 2}, "bonds_to_the_slab_Å": {"C–Sc": "2.52 to 2.55"}, "to_the_nearest_other_copy_Å": "3.90", "mean_bader_charge_e": -0.6, "work_function_eV": 4.09, "largest_move_of_a_slab_atom_Å": 0.44, "structure_Å": "C 7.58 6.64 2.42; C 6.18 6.39 2.47; C 5.51 7.64 2.53; C 6.50 8.66 2.53; C 7.77 8.05 2.45; C 3.13 10.74 2.51; C 1.80 10.23 2.49; C 0.91 11.35 2.46; C 1.70 12.53 2.46; C 3.07 12.16 2.49"}}, {"copies": 3, "per_nm²": 1.5, "each_further_copy_eV": {"rev-vdW-DF2": 4.51, "r²SCAN+rVV10": 5.28, "optB88-vdW": 4.45, "RPBE": 6.07, "range": "1.62 eV, 32% of their mean size (0.83 eV without RPBE)", "signs": "agree"}, "mean_of_all_copies_eV": {"rev-vdW-DF2": 4.43, "r²SCAN+rVV10": 5.19, "optB88-vdW": 4.39, "RPBE": 5.96}, "in_rev-vdW-DF2": {"copies_by_their_bonds": {"C to 1 Sc (×5)": 3}, "bonds_to_the_slab_Å": {"C–Sc": "2.53 to 2.55"}, "to_the_nearest_other_copy_Å": "3.84 to 3.87", "mean_bader_charge_e": -0.61, "work_function_eV": 4.01, "largest_move_of_a_slab_atom_Å": 0.48, "structure_Å": "C 9.96 4.52 2.52; C 11.35 4.81 2.56; C 12.06 3.58 2.54; C 11.10 2.52 2.48; C 9.80 3.11 2.48; C 0.92 4.51 2.53; C 0.01 5.60 2.56; C 0.76 6.80 2.54; C 2.13 6.46 2.48; C 2.23 5.04 2.49; C -2.14 9.92 2.52; C -2.67 8.60 2.56; C -4.09 8.69 2.54; C -4.44 10.07 2.48; C -3.23 10.83 2.48"}}, {"copies": 4, "per_nm²": 2.0, "each_further_copy_eV": {"rev-vdW-DF2": 4.65, "r²SCAN+rVV10": 5.42, "optB88-vdW": 4.57, "RPBE": 6.31, "range": "1.74 eV, 33% of their mean size (0.85 eV without RPBE)", "signs": "agree"}, "mean_of_all_copies_eV": {"rev-vdW-DF2": 4.48, "r²SCAN+rVV10": 5.25, "optB88-vdW": 4.43, "RPBE": 6.04}, "in_rev-vdW-DF2": {"copies_by_their_bonds": {"C to 1 Sc (×5)": 4}, "bonds_to_the_slab_Å": {"C–Sc": "2.52 to 2.54"}, "to_the_nearest_other_copy_Å": "3.53 to 3.74", "mean_bader_charge_e": -0.61, "work_function_eV": 3.96, "largest_move_of_a_slab_atom_Å": 0.52, "structure_Å": "C 5.48 8.29 2.52; C 6.80 8.83 2.54; C 7.71 7.74 2.57; C 6.96 6.54 2.56; C 5.59 6.88 2.54; C -3.90 8.59 2.60; C -4.48 9.89 2.53; C -3.42 10.83 2.51; C -2.19 10.12 2.54; C -2.49 8.73 2.60; C 2.08 6.46 2.53; C 2.19 5.04 2.54; C 0.88 4.50 2.56; C -0.04 5.58 2.58; C 0.70 6.79 2.57; C 11.07 2.49 2.50; C 9.85 3.21 2.55; C 10.16 4.59 2.59; C 11.57 4.73 2.57; C 12.14 3.43 2.53"}}, {"copies": 5, "per_nm²": 2.5, "each_further_copy_eV": {"rev-vdW-DF2": 4.84, "r²SCAN+rVV10": 5.61, "optB88-vdW": 4.74, "RPBE": 6.53, "range": "1.79 eV, 33% of their mean size (0.87 eV without RPBE)", "signs": "agree"}, "mean_of_all_copies_eV": {"rev-vdW-DF2": 4.56, "r²SCAN+rVV10": 5.32, "optB88-vdW": 4.49, "RPBE": 6.14}, "in_rev-vdW-DF2": {"copies_by_their_bonds": {"C to 1 Sc (×5)": 5}, "bonds_to_the_slab_Å": {"C–Sc": "2.52 to 2.55"}, "to_the_nearest_other_copy_Å": "3.48 to 3.61", "mean_bader_charge_e": -0.62, "work_function_eV": 3.96, "largest_move_of_a_slab_atom_Å": 0.58, "structure_Å": "C 11.51 5.19 2.47; C 10.14 4.81 2.58; C 10.10 3.40 2.70; C 11.43 2.90 2.66; C 12.30 4.01 2.53; C 8.36 14.32 2.56; C 8.63 12.93 2.66; C 7.40 12.23 2.64; C 6.35 13.19 2.54; C 6.95 14.48 2.50; C -2.85 16.19 2.59; C -1.43 16.29 2.51; C -0.90 14.98 2.53; C -1.98 14.06 2.59; C -3.19 14.82 2.64; C 2.58 12.18 2.72; C 3.44 11.06 2.59; C 2.63 9.90 2.47; C 1.27 10.31 2.54; C 1.24 11.72 2.69; C 11.16 8.64 2.62; C 10.61 9.95 2.49; C 11.68 10.88 2.52; C 12.89 10.15 2.66; C 12.57 8.77 2.72"}}, {"copies": 6, "per_nm²": 3.0, "mean_of_all_copies_eV": {"rev-vdW-DF2": 4.61, "r²SCAN+rVV10": 5.37, "optB88-vdW": 4.53, "RPBE": 6.2}, "in_rev-vdW-DF2": {"copies_by_their_bonds": {"C to 1 Sc (×5)": 6}, "bonds_to_the_slab_Å": {"C–Sc": "2.49 to 2.55"}, "to_the_nearest_other_copy_Å": "3.52 to 3.60", "mean_bader_charge_e": -0.62, "work_function_eV": 4.02, "largest_move_of_a_slab_atom_Å": 1.3, "structure_Å": "C 11.54 5.01 2.47; C 10.19 4.58 2.59; C 10.19 3.16 2.62; C 11.53 2.71 2.50; C 12.36 3.85 2.41; C 8.40 14.15 3.32; C 8.66 12.75 3.32; C 7.41 12.08 3.28; C 6.38 13.06 3.26; C 7.00 14.33 3.29; C -2.44 16.37 2.61; C -1.04 16.20 2.46; C -0.76 14.80 2.50; C -1.99 14.11 2.66; C -3.03 15.08 2.72; C 2.56 12.21 2.69; C 3.43 11.09 2.57; C 2.64 9.92 2.46; C 1.27 10.32 2.52; C 1.23 11.73 2.66; C 11.22 8.60 2.58; C 10.61 9.87 2.44; C 11.64 10.85 2.46; C 12.88 10.19 2.61; C 12.62 8.79 2.68; C 1.11 6.67 2.67; C 2.34 5.96 2.56; C 2.03 4.57 2.45; C 0.62 4.43 2.50; C 0.05 5.73 2.63"}}, {"copies": 7, "per_nm²": 3.4, "mean_of_all_copies_eV": {"rev-vdW-DF2": 4.66, "r²SCAN+rVV10": 5.42, "optB88-vdW": 4.56, "RPBE": 6.27}, "in_rev-vdW-DF2": {"copies_by_their_bonds": {"C to 1 Sc (×5)": 7}, "bonds_to_the_slab_Å": {"C–Sc": "2.48 to 2.54"}, "to_the_nearest_other_copy_Å": "3.51 to 3.64", "mean_bader_charge_e": -0.63, "work_function_eV": 4.08, "largest_move_of_a_slab_atom_Å": 1.37, "structure_Å": "C 3.38 12.41 2.33; C 2.00 12.71 2.47; C 1.30 11.49 2.64; C 2.25 10.43 2.62; C 3.53 11.00 2.43; C 0.58 6.94 2.50; C 1.87 6.36 2.63; C 1.72 4.95 2.64; C 0.33 4.66 2.51; C -0.37 5.89 2.41; C 8.13 12.08 3.33; C 8.95 13.23 3.34; C 8.12 14.37 3.37; C 6.77 13.93 3.38; C 6.78 12.51 3.35; C 6.87 6.26 2.49; C 7.61 7.46 2.63; C 6.69 8.54 2.67; C 5.38 8.00 2.56; C 5.49 6.59 2.46; C 11.21 2.60 3.36; C 12.19 3.62 3.35; C 11.52 4.87 3.37; C 10.12 4.62 3.39; C 9.94 3.22 3.38; C -2.63 13.96 2.51; C -1.28 14.39 2.54; C -1.27 15.81 2.56; C -2.62 16.25 2.55; C -3.46 15.12 2.50; C -4.04 10.62 2.42; C -4.85 9.46 2.31; C -4.00 8.33 2.45; C -2.68 8.79 2.63; C -2.70 10.21 2.60"}}, {"copies": 8, "per_nm²": 3.9, "mean_of_all_copies_eV": {"rev-vdW-DF2": 5.13, "r²SCAN+rVV10": 5.89, "optB88-vdW": 5.03, "RPBE": 6.77}, "in_rev-vdW-DF2": {"copies_by_their_bonds": {"C to 1 Sc (×5)": 6, "C to 1 Sc (×2); H to 1 Sc": 1, "C to 1 Al": 1}, "bonds_to_the_slab_Å": {"C–Al": "2.15", "C–Sc": "2.42 to 2.57", "H–Sc": "2.24"}, "to_the_nearest_other_copy_Å": "3.01 to 3.38", "mean_bader_charge_e": -0.64, "work_function_eV": 4.13, "largest_move_of_a_slab_atom_Å": 1.67, "structure_Å": "C 4.57 2.44 3.36; C 5.94 2.81 3.41; C 6.71 1.63 3.37; C 5.83 0.53 3.30; C 4.51 1.03 3.30; C 0.22 5.97 2.41; C 1.11 4.84 2.49; C 0.74 4.10 3.63; C -0.35 4.74 4.25; C -0.67 5.89 3.51; C 1.59 12.20 2.53; C 2.87 12.76 2.29; C 3.81 11.69 2.21; C 3.10 10.47 2.40; C 1.73 10.79 2.60; C 6.54 9.17 3.50; C 6.28 7.86 3.96; C 7.46 7.09 3.77; C 8.45 7.94 3.23; C 7.88 9.23 3.06; C -0.35 -0.77 2.60; C 1.02 -0.40 2.53; C 1.09 1.00 2.33; C -0.25 1.51 2.29; C -1.13 0.41 2.45; C -1.80 8.98 2.36; C -3.12 8.54 2.62; C -3.97 9.68 2.65; C -3.18 10.83 2.42; C -1.84 10.40 2.23; C 4.38 5.71 3.05; C 3.76 5.55 4.26; C 2.76 6.59 4.40; C 2.77 7.36 3.27; C 3.80 6.86 2.33; C 10.06 2.93 2.48; C 9.47 4.22 2.33; C 10.53 5.16 2.35; C 11.76 4.47 2.50; C 11.46 3.08 2.58"}}], "denser_layers": "The search stopped once further copies bound over 3.5 eV more weakly than a lone one on PET-MAD. Beyond 7 in the cell further copies bind over 3.5 eV more weakly than a lone one in rev-vdW-DF2, so those rows are forced packings. A real layer may saturate well before that, or take up more by rebuilding the face further.", "lower_structures": ["In rev-vdW-DF2, with 8 in the cell, a start in which a copy rose out of contact with the slab ended 1.62 eV a cell lower, so that layer is at best metastable."], "whether_the_methods_agree_on_further_copies": {"margin_eV": 0.05, "on_each_member's_sign": {"agree": 5, "disagree": 0}, "on_each_pair's_order": {"agree": 10, "disagree": 0}}, "doubts": ["Some of these results are doubtful; see the notes after them."], "notes_on_the_results": {"doubts": ["With 6, 7, 8 in the cell, atoms of the slab move by up to 1.7 Å, which the listed structures don't show. So those energies include a lifting of atoms or a rebuilding of the face, which wasn't searched for itself. They can lie several eV a cell above the lowest, so no further copy's energy is listed between such a row and the next."]}, "run_times": ["a search for a fragment's layers with the learned potential PET-MAD (192 atoms): 4,096 s on 16 vCPUs (AMD EPYC).", "anneals by molecular dynamics, and relaxations with a learned potential, and not DFT, 8 runs (122 to 192 atoms): 120 to 191 s each on one shared H100.", "relaxations with a learned potential, and not DFT, 8 runs (122 to 192 atoms): 2 to 4 s each on one shared H100.", "rev-vdW-DF2 relaxation of a slab in our DFT code, 32 runs (112 to 192 atoms): 53 to 805 s each on 16 vCPUs (AMD EPYC).", "rev-vdW-DF2 single point on a slab in our DFT code, with a search for lower electronic states, 10 runs (112 to 192 atoms): 30 to 324 s each on 16 vCPUs (AMD EPYC).", "r²SCAN+rVV10 single point on a slab in our DFT code, with a search for lower electronic states, 9 runs (112 to 192 atoms): 101 to 181 s each on 16 vCPUs (AMD EPYC).", "optB88-vdW single point on a slab in our DFT code, with a search for lower electronic states, 9 runs (112 to 192 atoms): 43 to 64 s each on 16 vCPUs (AMD EPYC).", "RPBE single point on a slab in our DFT code, with a search for lower electronic states, 9 runs (112 to 192 atoms): 31 to 45 s each on 16 vCPUs (AMD EPYC)."]}